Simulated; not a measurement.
{"formula": "Ag2GaAlO4", "space_group": "P-3m1", "property": "surface energy and band edges", "of": {"face": "(0 1 -1 1)", "terminations": ["O, with Ag (out of AgO) at 0.42 Å and Ga at 0.62 Å beneath it as cut", "O (out of AgO), with Al at 1.02 Å beneath it as cut"]}, "method": {"name": "r²SCAN on a slab", "program": "dft"}, "notes": ["The cut isn't flat, but goes round some atoms.", "The cut breaks 10.8 Ag–Ag (2.93 Å), 5.4 Al–O (1.94 Å), 5.4 Ga–O (1.98 Å) and 2.7 Ag–O (2.11 Å) bonds per nm², for the two new faces together.", "The Ag–Ag pairs were taken for bonds by their distances alone. Here those atoms are at most weakly bonded to each other, so those pairs are better read as contacts.", "The slab's two sides differ, so its energy and stress are their means, and any pair of numbers is in the order of the terminations.", "The slab is bare and stoichiometric. A learned potential (PET-OMat) chose its cut.", "The remaining notes are on the crystal's structure and ground state.", "r²SCAN puts Cu's and Ag's filled d levels too high, so such a compound's gap is typically 0.8 to 1.5 eV too narrow, and can close."], "caution": "Some of these results are doubtful; see the notes after them.", "structure": {"cell": {"a": 2.931, "c": 12.349}, "sites": [["Ag", "2d", "1/3", "2/3", 0.253], ["Ga", "1a", 0, 0, 0], ["Al", "1b", 0, 0, 0.5], ["O", "2d", "1/3", "2/3", 0.0827], ["O", "2d", "1/3", "2/3", 0.4238]], "relaxed_in": "r²SCAN", "starting_structure": "a calculated one from the Open Quantum Materials Database", "slab": {"atoms": 64, "thickness_A": 19.9, "surface_cell": {"a": 2.93, "b": 12.69, "gamma": 96.6}}}, "values": {"mean_surface_energy_J_per_m2": null, "ionisation_energy_eV": null, "electron_affinity_eV": null}, "ground_state": {"method": "r²SCAN", "program": "dft", "energy_above_hull_meV_per_atom": 8, "magnetic_order": "none"}, "notes_on_the_results": {"notes": ["As cut, the slab has an electric field inside, from a polar cut or from charge that passes between its sides, and it wasn't relaxed. Another termination of this face needn't have one. Such a field tilts a slab's levels, and makes its energy depend on its thickness. So its figures are unreliable, and none is given as a value."], "on_the_method": {"known_error": "None applies, since it gives no value."}}, "run_times": {"this_property": ["The learned potential PET-OMat, first guess at the structure, which DFT may not use (8 atoms): 17 s on 4 vCPUs (Intel Xeon).", "The learned potential PET-OMat, screening and relaxations of candidate slabs, 4 runs (at most 128 atoms): from 75 s (1 face) to 9.5 min (14 faces) on 16 vCPUs, summing to 14 min.", "r²SCAN relaxation in a fixed cell (40 atoms, 12 k-points, cell with vacuum, 4 steps): 4 s on one H100 GPU.", "r²SCAN relaxation in a fixed cell, 5 runs (cell with vacuum): from 25 s (56 atoms, 8 k-points, 5 steps) to 66 s (128 atoms, 6 k-points, 5 steps) on 16 vCPUs (AMD EPYC), summing to 3.4 min.", "r²SCAN single point, 8 runs: from 7 s (8 atoms, 140 k-points) to 48 s (40 atoms, 14 k-points, cell with vacuum) on 4 vCPUs, summing to 2.4 min.", "r²SCAN single point, 12 runs: from 16 s (80 atoms, 3 k-points, cell with vacuum) to 4.3 min (64 atoms, 95 k-points, cell with vacuum) on 16 vCPUs, summing to 14 min.", "r²SCAN single point with band energies, 3 runs (cell with vacuum): from 46 s (56 atoms, 14 k-points, bands at 27 k-points) to 2.9 min (128 atoms, 8 k-points, bands at 22 k-points) on 16 vCPUs (AMD EPYC), summing to 5.0 min.", "r²SCAN single point with band energies, 2 runs (8 atoms, bands at 1 k-point): 6 s (225 k-points) and 6 s (98 k-points) on 4 vCPUs (AMD EPYC).", "HSE06 single point with band energies (8 atoms, 225 k-points, bands at 3 k-points): 26 s on 16 vCPUs (Intel Xeon).", "HSE06 single point, 2 runs (cell with vacuum): 3.7 min (40 atoms, 5 k-points) and 4.5 min (56 atoms, 3 k-points) on 16 vCPUs (AMD EPYC).", "HSE06 single point (80 atoms, 3 k-points, cell with vacuum): 18 min on 32 vCPUs (AMD EPYC).", "Together these used 22 vCPU-hours and 4 s of an H100.", "These runs were for 5 cuts of its faces together."]}}